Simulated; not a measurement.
{"formula": "SrCaMgSbAs", "space_group": "Cmc2_1", "property": "point defect", "of": {"defect": "C on As's site"}, "method": {"name": "HSE06 supercell at one k-point, with the atoms held where r²SCAN+rVV10 left them after a search in PBEsol, and corrected for its size", "program": "VASP 6.6.1, with our DFT code for the band gap and the permittivities, and pydefect 0.10.1 for the correction"}, "notes": ["Charges from +1 to −1 were calculated, in a supercell of 50 atoms whose images lie 11.7 Å apart. There, at one mean-value k-point, away from Γ, VASP relaxed eleven defect structures with PBEsol, and then, with r²SCAN+rVV10, the best at each charge that the defect held. A relaxation stops, often at its first step in the second functional, once it is predicted to gain under 4 meV more in the first or 8 meV in the second, and that gain is counted. One that runs out of steps may have up to 50 meV left. The size correction (after Kumagai and Oba) uses a static permittivity of 13.5 to 15.1 by axis.", "Only the nearest neighbours are listed, so longer bonds may be left out.", "The remaining notes are on the crystal's structure and ground state.", "The gap in r²SCAN+rVV10 is typically 20 to 30% too narrow, by our tests.", "With spin–orbit coupling a gap in r²SCAN+rVV10 is usually too narrow, so it needn't be nearer the real one than the gap without."], "values": {"host_band_gap_eV": 1.56, "stable_charges": [0, -1], "transition_levels": [{"charges": "0/-1", "above_valence_band_eV": 0.52, "below_conduction_band_eV": 1.04}]}, "structure": {"cell": {"a": 4.494, "b": 17.094, "c": 7.605}, "sites": [["Sr", "4a", 0, 0.2106, 0], ["Ca", "4a", 0, 0.0344, 0.3557], ["Mg", "4a", 0, 0.4036, 0.1879], ["Sb", "4a", 0, 0.4348, 0.5639], ["As", "4a", 0, 0.1676, 0.5975]], "relaxed_in": "r²SCAN+rVV10", "starting_structure": "a calculated one from the Open Quantum Materials Database"}, "ground_state": {"method": "r²SCAN+rVV10", "program": "our DFT code", "energy_above_hull_meV_per_atom": 0, "magnetic_order": "none"}, "notes_on_the_results": {"notes": ["VASP then ran HSE06 on three of the defect's structures and on the perfect cell, with the atoms held. Those are the states that were stable in r²SCAN or might become so, and the hybrid hasn't tested any other charge. The valence-band top is the perfect cell's highest level, moved by r²SCAN's step from its k-point to the true top, and the gap of 1.6 eV is HSE06's by our DFT code. These values leave out spin–orbit coupling, which narrows the ground state's gap by 0.14 eV.", "As the Fermi level rises through the gap, the defect's charge goes from 0 to −1. (0/−1) lies 0.52 eV above the valence-band top and 1.04 eV below the conduction-band bottom. No positive state was found to be stable in the gap.", "Counting from the valence-band top, the study from r²SCAN+rVV10's energies, in the same gap, has (0/−1) at 0.52 eV.", "At a charge of −1, it has 2 Mg at 2.26 Å, 1 Ca at 2.58 Å and 3 Sr at 2.82 to 2.94 Å, where As had 2 Mg at 2.65 Å, 1 Ca at 2.93 Å and 3 Sr at 3.15 Å. At a charge of 0, with one unpaired electron and 75% of the atoms' spin on one C, it has 2 Mg at 2.29 Å, 1 Ca at 2.67 Å and 3 Sr at 2.83 to 3.21 Å, where As had 2 Mg at 2.65 Å, 1 Ca at 2.93 Å and 3 Sr at 3.15 Å, and lies 0.3 Å off the site."], "on_the_method": {"known_error": "Only two deep acceptors' levels were checked, which were 0.06 and 0.13 eV deeper than measured."}}, "run_times": {"this_property": ["Our DFT code, r²SCAN single point, 2 runs (10 atoms): 16 s (45 k-points) and 40 s (160 k-points) on 4 vCPUs (Intel Xeon).", "Our DFT code, r²SCAN single point with band energies, 2 runs (10 atoms, 45 k-points): 20 s (bands at 8 k-points) and 54 s (bands at 62 k-points) on 4 vCPUs (Intel Xeon).", "Our DFT code, HSE06 single point with band energies (10 atoms, 48 k-points, bands at 1 k-point): 2.4 min on 16 vCPUs (Intel Xeon).", "Our DFT code, r²SCAN single point with band energies (10 atoms, 80 k-points, bands at 4 k-points): 21 s on 4 vCPUs (Intel Xeon).", "Our DFT code, r²SCAN DFPT Γ-point phonons, permittivity and Born charges with their ground state (10 atoms, 80 k-points, further k-points of its own for the field's response): 56 s on 16 vCPUs (AMD EPYC).", "pydefect, finite-size charge corrections, 17 runs: 2 to 4 s each on 4 vCPUs, summing to 46 s.", "Its runs, timed or not, include those on the perfect crystal, and the semilocal search for the defect's structures."]}}